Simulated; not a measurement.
{"material": "I4₁/amd HfSiO₄(101) on monolayer WS₂", "what": "A dielectric film's permittivity, and the inverse capacitance of its ideal interface, calculated in r²SCAN+rVV10", "check_against_measurements": "The interface capacitance from this method failed its check against measurements, so it is only an ideal, abrupt interface's and shouldn't be taken for a real device's. On six measured capacitors it did worse than guessing, being about 60 m²/F too low for two of amorphous Al₂O₃, for which sapphire stood in, and from 7 too low to 9 too high for the others. The permittivities were far better than guessing, but also missed the bars that were set beforehand: the static one through a few crystals with soft modes, and the electronic one narrowly.", "cell": {"method": "Both lattices are from r²SCAN+rVV10 in VASP, and the channel is strained to fit the film. This is the pair's smallest fit, whose faces needn't be those that would grow. The learned potential PET-MAD, with D3's dispersion, relaxed 32 placings and chose the endings and how the two lie, on a thicker channel that was then cut to one layer. r²SCAN+rVV10 in our DFT code then relaxed the stack to 0.01 eV/Å, within any symmetry that it nearly had, and with the channel's furthest plane of atoms held where that potential left it. The DFT runs have no spin. It wasn't searched for unstable modes, and nothing tests whether the two would react.", "film": {"bulk_lattice_lengths_A": [6.557, 6.557, 5.963], "atoms": 180, "thickness_between_outer_atoms_A": 20.6, "plane_at_the_interface_before_relaxing": "6 O and 3 Hf"}, "channel": {"bulk_lattice_lengths_A": [3.167, 3.167, 12.419], "atoms": 30, "thickness_between_outer_atoms_A": 3.2, "plane_at_the_interface_before_relaxing": "10 S", "strain_in_the_plane": "+2.3% and −2.0%"}, "shortest_distance_across": "2.83 Å, from the channel's S to the film's Hf"}, "warnings": ["The film meets the channel with a bare cut of its crystal, whose atoms lack neighbours. A real, passivated face may lie further off, and each Å of vacuum adds 11.3 m²/F."], "definitions": "The permittivity is along the film's normal. For a film of thickness t, 1/C per area is t/(ε ε₀) plus this one interface's inverse capacitance, and a capacitor's other interface adds its own. t counts from where the film would begin if all its atoms had the density of its middle, and each Å by which that plane is moved into the film adds 11.29/ε m²/F. A negative value only means that the film acts thinner than t. The added oxide thickness is the same quantity in Å of SiO₂. The channel's quantum capacitance is left out, and is a further term in series, which can be far larger. Here t counts from 1.90 Å above the channel's highest atom. Our DFT code's own output counts t from the input's dielectric_boundary, midway between the two sides, so it prints another value.", "with_relaxed_ions": {"method": "r²SCAN+rVV10, on 6×3 k-points with 0.026 eV of Fermi–Dirac smearing. A charged sheet over the film draws in 3×10¹² electrons per cm², and the values come from a straight line through the potential's change in the film. The ions relax in its field, at 0 K, with the film free along its normal and in shear but clamped in its plane. Constant forces cancel those that the first relaxation left.", "program": "Our DFT code (PAW, 500 eV)", "known_error": "The permittivity was a median of 4% from measurements at room temperature, on 39 crystals, but four of the five measured above 30 came out 18 to 110% too high. The inverse capacitance failed its check, and in trials on about 40 stacks a thicker film, a tighter relaxation or an electrode's finer k-mesh moved it by up to 0.8 m²/F, but for one that then fell into another structure.", "errors_from_the_lines_bend_and_any_leak_alone": {"permittivity": 0.005, "inverse_capacitance_m2_per_F": 0.005}, "static_permittivity": 11.5, "inverse_interface_capacitance_m2_per_F": 5.6, "added_oxide_thickness_A": 1.9}, "with_frozen_ions": {"method": "r²SCAN+rVV10, on 6×3 k-points with 0.026 eV of Fermi–Dirac smearing. A charged sheet over the film draws in 3×10¹² electrons per cm², and the values come from a straight line through the potential's change in the film. The ions are frozen.", "program": "Our DFT code (PAW, 500 eV)", "known_error": "The permittivity was 5% too high on average, against 36 measured crystals. This inverse capacitance wasn't compared with measurements. A k-mesh twice as fine moved it by up to 0.3 m²/F on ten electrodes. VASP repeated it within 0.5 on five of the six stacks that had a value in both codes.", "errors_from_the_lines_bend_and_any_leak_alone": {"permittivity": 0.002, "inverse_capacitance_m2_per_F": 0.01}, "electronic_permittivity": 3.77, "inverse_interface_capacitance_m2_per_F": 8.2, "added_oxide_thickness_A": 2.8}, "bulk_crystal": {"method": "The dielectric response of the film's bulk crystal in r²SCAN+rVV10, along the film's normal, at 0 K and in a fixed cell", "program": "our DFT code", "known_error": "Against measurements, the electronic value was 5% too high on average (41 crystals). The static one was a median of 5% off (43), but up to 60% too high where a mode is soft, and over three times too high in rutile.", "pressure_at_this_lattice_GPa": 0.7, "static_permittivity": 11.4, "electronic_permittivity": 3.77}, "structure": {"about": "As relaxed above. The first 180 atoms are the film's.", "cell_in_the_plane_A": [[5.512, 0.0], [-0.675, 15.814]], "symbols": "Hf O O O O Si Si O O O O Hf Hf O O O O Si Si O O O O Hf Hf O O O O Si Si O O O O Hf Hf O O O O Si Si O O O O Hf Hf O O O O Si Si O O O O Hf Hf O O O O Si Si O O O O Hf Hf O O O O Si Si O O O O Hf Hf O O O O Si Si O O O O Hf Hf O O O O Si Si O O O O Hf Hf O O O O Si Si O O O O Hf Hf O O O O Si Si O O O O Hf Hf O O O O Si Si O O O O Hf Hf O O O O Si Si O O O O Hf Hf O O O O Si Si O O O O Hf Hf O O O O Si Si O O O O Hf S W S S W S S W S S W S S W S S W S S W S S W S S W S S W S", "positions_A": "4.31 3.38 32.29; 2.93 4.82 32.47; -0.23 1.64 32.47; 2.68 2.18 32.00; 0.35 4.53 31.64; 0.08 0.25 31.72; 2.76 2.24 30.42; 4.10 3.22 30.28; 0.21 0.35 30.05; 1.49 2.82 29.61; 2.95 0.85 29.61; 0.11 4.35 29.32; 1.19 1.08 28.25; -0.24 2.59 27.90; 3.83 4.54 27.90; 1.08 5.07 27.65; 2.65 2.16 27.16; 3.96 3.12 27.13; 1.21 5.17 26.02; 0.89 0.85 26.00; 4.09 3.22 25.51; 3.80 0.43 25.24; 1.34 3.75 25.24; 2.35 1.93 24.93; 5.10 3.97 23.82; 2.04 0.19 23.51; 0.59 2.14 23.51; 3.35 2.67 23.22; 1.04 5.04 22.74; 0.74 0.74 22.71; 3.49 2.77 21.61; 4.79 3.74 21.59; 0.88 0.84 21.10; 2.19 3.32 20.81; 3.63 1.37 20.81; 0.74 4.82 20.51; 1.88 1.58 19.40; 0.43 3.08 19.09; 4.50 5.03 19.08; 0.14 0.29 18.81; 3.33 2.66 18.32; 4.63 3.62 18.30; 0.27 0.39 17.20; 1.57 1.35 17.16; 4.76 3.71 16.68; 4.46 0.92 16.43; 2.01 4.24 16.42; 3.03 2.43 16.07; 0.24 4.44 15.01; 2.74 0.70 14.70; 1.30 2.67 14.69; 4.04 3.16 14.30; 0.13 0.29 14.05; 1.46 1.27 13.89; 4.16 3.25 12.64; -0.03 4.25 12.67; 1.54 1.31 12.31; 2.89 3.91 11.91; 4.45 1.87 11.88; -0.10 0.12 12.00; 0.41 8.65 32.29; 4.55 10.09 32.47; 1.38 6.92 32.47; 4.30 7.45 32.00; 1.97 9.80 31.64; 1.69 5.52 31.72; 4.37 7.51 30.42; 0.20 8.50 30.28; 1.83 5.62 30.05; 3.11 8.09 29.61; 4.56 6.13 29.61; 1.72 9.62 29.32; 2.81 6.35 28.25; 1.38 7.86 27.90; -0.07 9.81 27.90; 2.70 10.34 27.65; 4.27 7.43 27.16; 0.06 8.39 27.13; 2.82 10.44 26.02; 2.51 6.13 26.00; 0.19 8.49 25.51; -0.10 5.70 25.24; 2.95 9.03 25.24; 3.96 7.20 24.93; 1.20 9.24 23.82; 3.65 5.46 23.51; 2.21 7.41 23.51; 4.96 7.94 23.22; 2.66 10.32 22.74; 2.35 6.01 22.71; -0.41 8.05 21.61; 0.89 9.01 21.59; 2.49 6.11 21.10; 3.80 8.59 20.81; -0.27 6.64 20.81; 2.35 10.09 20.51; 3.49 6.85 19.40; 2.04 8.35 19.09; 0.60 10.30 19.08; 1.75 5.56 18.81; 4.94 7.93 18.32; 0.73 8.89 18.30; 1.88 5.66 17.20; 3.18 6.63 17.16; 0.86 8.98 16.68; 0.56 6.20 16.43; 3.62 9.52 16.42; 4.64 7.70 16.07; 1.84 9.71 15.01; 4.35 5.97 14.70; 2.91 7.94 14.68; 0.14 8.43 14.31; 1.75 5.56 14.03; 3.08 6.54 13.88; 0.23 8.52 12.65; 1.54 9.54 12.66; 3.18 6.56 12.30; 4.44 9.16 11.95; 0.58 7.14 11.90; 1.54 5.38 11.99; 2.02 13.92 32.29; 0.65 15.36 32.47; 3.00 12.19 32.47; 0.40 12.72 32.00; 3.58 15.07 31.64; 3.30 10.79 31.72; 0.47 12.78 30.42; 1.81 13.77 30.28; 3.44 10.89 30.05; 4.72 13.36 29.61; 0.66 11.40 29.61; 3.33 14.89 29.32; 4.42 11.62 28.25; 2.99 13.13 27.90; 1.54 15.08 27.90; 4.31 15.62 27.65; 0.37 12.70 27.16; 1.67 13.67 27.13; 4.43 15.71 26.02; 4.12 11.40 26.00; 1.80 13.76 25.51; 1.51 10.97 25.24; 4.56 14.30 25.24; 0.06 12.47 24.93; 2.81 14.51 23.82; -0.25 10.73 23.51; 3.82 12.68 23.51; 1.06 13.21 23.22; 4.27 15.59 22.74; 3.96 11.28 22.71; 1.20 13.32 21.61; 2.50 14.28 21.59; 4.10 11.38 21.10; -0.10 13.86 20.81; 1.34 11.91 20.81; 3.96 15.36 20.51; -0.41 12.12 19.40; 3.65 13.62 19.09; 2.21 15.57 19.08; 3.36 10.83 18.81; 1.04 13.20 18.32; 2.34 14.16 18.30; 3.49 10.93 17.20; 4.79 11.90 17.16; 2.47 14.25 16.68; 2.17 11.47 16.42; -0.29 14.78 16.43; 0.74 12.98 16.07; 3.45 14.98 15.01; 0.44 11.24 14.70; 4.51 13.20 14.67; 1.72 13.72 14.31; 3.34 10.84 14.03; 4.68 11.81 13.88; 1.85 13.82 12.65; 3.17 14.81 12.67; 4.76 11.83 12.29; 0.58 14.47 11.89; 2.15 12.42 11.92; 3.11 10.66 11.99; 4.98 9.81 6.00; 4.01 11.39 7.56; 4.99 9.82 9.11; 4.87 13.00 6.02; 3.87 14.53 7.61; 4.86 12.96 9.16; 2.16 11.41 6.01; 1.18 12.97 7.61; 2.18 11.36 9.13; 5.40 0.35 6.08; 4.38 1.92 7.66; 5.39 0.31 9.17; 2.03 14.57 6.05; 1.74 0.32 7.64; 2.05 14.54 9.18; 5.24 3.49 6.08; 4.25 5.07 7.63; 5.24 3.51 9.21; 2.57 1.92 6.08; 1.56 3.47 7.65; 2.56 1.91 9.22; 5.10 6.64 6.04; 4.12 8.23 7.58; 5.09 6.68 9.16; 2.41 5.06 6.08; 1.41 6.66 7.60; 2.38 5.12 9.17; 2.28 8.22 6.01; 1.31 9.80 7.55; 2.29 8.26 9.15"}, "run_times": ["structure search with the learned potential PET-MAD and D3 (240 atoms): 520 s on 16 vCPUs (Intel Xeon).", "r²SCAN+rVV10 relaxation of the stack in our DFT code (210 atoms): 1,139 s on 32 vCPUs (AMD EPYC).", "r²SCAN+rVV10 gating of the stack with frozen ions in our DFT code (210 atoms): 1,005 s on 60 vCPUs (Intel Xeon).", "r²SCAN+rVV10 gating of the stack with relaxed ions in our DFT code (210 atoms): 5,429 s on 60 vCPUs (Intel Xeon).", "r²SCAN+rVV10 dielectric response of the bulk crystal in our DFT code (12 atoms): 65 s on 16 vCPUs (AMD EPYC)."]}